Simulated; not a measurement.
{"formula": "CeCoH6", "space_group": "R-3m", "property": "magnetic ground state among collinear orders", "method": {"name": "r²SCAN", "program": "dft", "known_error": "On compounds of Ce, Yb and the actinides in our tests, it told rightly whether a magnet has a net moment or is an antiferromagnet in 29 of 41, and gave moments to 30 of 43 that have no magnetic order. Its competing phases and elements may have used any of our builds. Put on one zero, their energies agreed within 0.13 meV per atom in nine of ten, but about one magnetic run in fifty ended in another state."}, "notes": ["The moments are spins alone, and a site's is that within a sphere whose radius is about 0.4 of its atom's shortest bond.", "r²SCAN leaves the 4f electron of trivalent Ce at the Fermi level, which can make an insulator a metal. A partly filled 4f shell has several states in r²SCAN, and a calculation can end in one that is up to 0.1 eV per atom above the lowest.", "Beside the open 4f shell of trivalent Ce, Eu or Yb, the gap in r²SCAN usually opens at the 4f levels, and was 4 to 8 times too narrow in our tests on five oxides.", "The moment on Ce is the spin alone, without the orbital moment, which opposes the spin and is usually larger."], "caution": "Some of these results are doubtful; see the notes after them.", "structure": {"cell": {"a": 4.479, "c": 11.233}, "sites": [["Ce", "3a", 0, 0, 0], ["Co", "3b", 0, 0, 0.5], ["H", "18h", 0.1697, 0.8303, 0.2402]], "relaxed_in": "r²SCAN", "starting_structure": "a calculated one from the Alexandria database"}, "values": {"magnetic_order": "ferromagnetic", "kind_of_order_is_decided_in_this_method": false, "net_moment_μB_per_formula_unit": 1.0, "magnetisation_T": 0.18, "site_moments_μB": {"Ce": 0.94}, "list_of_orders": [{"order": "parallel spins", "energy_meV_per_magnetic_atom": 0}, {"order": "spins opposed in none of the Ce–Ce pairs at 4.48 Å and all at 4.55 Å", "energy_meV_per_magnetic_atom": 0.4}, {"order": "spins opposed in 2/3 of the Ce–Ce pairs at 4.48 Å and 2/3 at 4.55 Å", "energy_meV_per_magnetic_atom": 0.6}, {"order": "spins opposed in 2/3 of the Ce–Ce pairs at 4.48 Å and 1/3 at 4.55 Å", "energy_meV_per_magnetic_atom": 1.0}]}, "ground_state": {"method": "r²SCAN", "program": "dft", "energy_above_hull_meV_per_atom": 0}, "notes_on_the_results": {"notes": ["By their coarse meshes of k-points, the list's energies can be several meV off.", "The magnetic order is undecided, since the lowest states are too close to rank with confidence. One of them has opposed spins and no net moment, and the values are for another.", "This is the lowest state found from five collinear starts. The list's distances and energies, per Ce, are from rougher runs with fewer k-points, on the structure relaxed from parallel spins. With the full k-points, and relaxed only where that promised a gain, the best other state lies 0.4 meV per Ce higher. The gap depends on the order: in r²SCAN and on the same k-points, another state, with opposed spins and no net moment, has a gap that is 0.07 eV wider. The list leaves out the state without moments, which lies at +562."]}}